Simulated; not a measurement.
{"formula": "Sc2ZrAl5", "space_group": "I4/mmm", "property": "relaxed structure and formation energy", "method": {"name": "r²SCAN", "program": "dft", "known_error": "On alloys and other crystals with few anions or none in our tests, it missed measured formation enthalpies by 0.05 eV per atom and volumes by 1.5% on average. Its competing phases and elements may have used any of our builds. Put on one zero, their energies agreed within 0.13 meV per atom in nine of ten, but about one magnetic run in fifty ended in another state."}, "notes": ["A learned potential took the relaxation's first steps, and DFT finished it. No distortion of lower symmetry was looked for, except any that an order of spins or orbitals brings, so the crystal may be unstable against one.", "The hull is built from a list of measured and predicted phases of these elements, in the same method. Most of those were relaxed by a learned potential and then loosely by DFT, which in a few left the potential's cell as it was.", "In our tests the cohesive energies of 22 transition metals missed by 0.4 eV per atom on average, and a compound carries its elements' errors in proportion.", "The states at the Fermi level are averaged over about 0.1 eV.", "A label such as Al1 counts that element's sites, in the structure's order.", "The formation energy is relative to hcp Sc (ferromagnetic in r²SCAN, unlike the real metal; the moments lower that metal by about 40 meV per Sc atom), ω-Zr (lower in r²SCAN than its usual form) and fcc Al.", "Our list of phases has no other structure of this formula, so none was compared."], "caution": "Some of these results are doubtful; see the notes after them.", "structure": {"cell": {"a": 4.104, "c": 17.201}, "sites": [["Sc", "4e", 0, 0, 0.2392], ["Zr", "2a", 0, 0, 0], ["Al", "2b", 0, 0, 0.5], ["Al", "8g", 0, 0.5, 0.1228]], "relaxed_in": "r²SCAN", "before_relaxation": {"source": "a calculated one from the Alexandria database", "space_group": "I4/mmm", "cell": {"a": 4.12, "c": 17.235}, "sites": [["Sc", "4e", 0, 0, 0.2384], ["Zr", "2a", 0, 0, 0], ["Al", "2b", 0, 0, 0.5], ["Al", "8g", 0, 0.5, 0.123]]}}, "values": {"formation_energy_eV_per_atom": -0.492, "energy_above_hull_meV_per_atom": 54, "cohesive_energy_eV_per_atom": 4.46, "band_gap_eV": 0.0, "states_at_fermi_level_per_eV_per_atom": 0.37, "unenhanced_sommerfeld_coefficient_mJ_per_K2_per_mol_of_atoms": 0.88, "density_g_per_cm3": 3.62, "volume_Å3_per_atom": 18.11, "magnetic_order": "ferromagnetic", "kind_of_order_is_decided_in_this_method": false, "net_moment_μB_per_formula_unit": 0.62, "dimensions_of_bonding": 3, "is_polar": false, "nearest_neighbours_Å": {"Sc–Al": 2.87, "Zr–Al": 2.9}, "neighbours": {"Sc": "8 Al (4 at 2.87 and 4 at 3.14 Å) and 4 Sc at 2.93 Å [cuboctahedron]", "Zr": "12 Al (4 at 2.90 and 8 at 2.95 Å) [cuboctahedron]", "Al1": "4 Zr at 2.90 Å and 8 Al at 2.95 Å [cuboctahedron]", "Al2": "4 Sc (2 at 2.87 and 2 at 3.14 Å), 6 Al (4 at 2.90 and 2 at 2.95 Å) and 2 Zr at 2.95 Å [cuboctahedron]"}, "lowest_mixture_of_other_formulas": [{"formula": "Sc3ZrAl8", "space_group": "R3m", "share_of_atoms": 0.5, "formation_energy_eV_per_atom": -0.55, "structure_is_from": "Alexandria"}, {"formula": "ZrAl2", "space_group": "P6_3/mmc", "share_of_atoms": 0.25, "formation_energy_eV_per_atom": -0.607, "structure_is_from": "the Materials Project"}, {"formula": "ScAl", "space_group": "Pbam", "share_of_atoms": 0.25, "formation_energy_eV_per_atom": -0.479, "structure_is_from": "OQMD"}], "energy_above_that_mixture_meV_per_atom": 54}, "notes_on_the_results": {"notes": ["The magnetic order is undecided, since the lowest states are too close to rank with confidence. DFT often gives a metal weak moments that the real one lacks, so this one's may not be real."]}, "run_times": {"relaxation_and_ground_state": ["The learned potential PET-MAD, first guess at the structure, which DFT may not use (8 atoms): 11 s on 4 vCPUs (AMD EPYC).", "r²SCAN single point, 8 runs (8 atoms): from 7 s (64 k-points, spin-polarised) to 20 s (400 k-points, spin-polarised, light settings) on 4 vCPUs (AMD EPYC), summing to 97 s.", "r²SCAN single point, 8 runs (spin-polarised): from 9 s (16 atoms, 196 k-points, light settings) to 31 s (32 atoms, 128 k-points, light settings) on 16 vCPUs (AMD EPYC), summing to 2.2 min.", "r²SCAN relaxation, 3 runs (spin-polarised): from 6 s (8 atoms, 576 k-points, 4 steps) to 26 s (16 atoms, 288 k-points, 5 steps) on 16 vCPUs (AMD EPYC), summing to 41 s.", "r²SCAN single point with band energies (8 atoms, 576 k-points, bands at 157 k-points, spin-polarised): 10 s on 16 vCPUs (AMD EPYC).", "Together these used 56 vCPU-minutes."]}}